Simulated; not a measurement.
{"formula": "La3Ag2Sn", "space_group": "Cmmm", "property": "orbital make-up of the electronic states", "method": {"name": "r²SCAN, with Löwdin's projections of the states", "program": "our DFT code", "known_error": "In our tests on 61 crystals, our DFT code and VASP agreed within 0.05 eV on a centre and 1 point on a share nine times in ten, but another choice of orbitals often changes a share by 10 to 60% of itself, and typically moves a centre by 0.1 eV, or by 0.3 for an early metal's d and 0.7 for a metal's p."}, "notes": ["Our DFT code projects the states on free atoms' orbitals, made orthogonal by Löwdin's method, and our own script averages over energy, so counts and shares are approximate.", "A shell's centre is the mean energy of the middle 80% of its filled states, over all its element's atoms, and its marks are the means around their 10% and 90% points. Its count includes its share of the bonds, so a formally empty shell has one too.", "Energies are from the Fermi level, and states are counted down to −12 eV, or −17 for La 5d, Sn 5s and Sn 5p. A shell may have gaps between its marks, so its centre is a mean and needn't be a level. Weight in a distant band can pull a mark far out, and the centre too.", "Densities of states are of both spins, and are converged to about 5%, except beside narrow peaks and in dips. Those at the Fermi level are averaged over about 0.1 eV, so beside a steep edge they take in its tail.", "The rest of the states lies in shells that aren't named, such as most elements' outer s, or in no orbital, as between the atoms. Most metals' empty p shells aren't projected on, so their neighbours' counts and shares take in part of that weight.", "The d shell of La is wide enough to take in part of the neighbours' states, so its weight in the filled states and at the Fermi level can be too high.", "The f shell of La is empty in the free atom, so its count is mixed in from other states, and its weight in the filled states and at the Fermi level depends much on the projection.", "These states are calculated without spin–orbit coupling, which would split Sn 5p."], "caution": "The crystal's structure or ground state is in some doubt; see the notes after the results.", "structure": {"cell": {"a": 5.294, "b": 15.944, "c": 4.119}, "sites": [["La", "2a", 0, 0, 0], ["La", "4i", 0, 0.333, 0], ["Ag", "4j", 0, 0.1713, 0.5], ["Sn", "2c", 0.5, 0, 0.5]], "relaxed_in": "r²SCAN", "starting_structure": "a calculated one from the Alexandria database"}, "values": {"filled_shells": {"La 5d": {"electrons_per_atom": 2.2, "centre_eV": -1.76, "lower_mark_eV": -5.1, "upper_mark_eV": -0.2}, "La 4f": {"electrons_per_atom": 0.1, "centre_eV": -1.34, "lower_mark_eV": -4.7, "upper_mark_eV": -0.2}, "Ag 4d": {"electrons_per_atom": 9.8, "centre_eV": -4.94, "lower_mark_eV": -5.1, "upper_mark_eV": -4.7}, "Sn 5s": {"electrons_per_atom": 1.4, "centre_eV": -7.19, "lower_mark_eV": -7.6, "upper_mark_eV": -5.4}, "Sn 5p": {"electrons_per_atom": 2.9, "centre_eV": -1.74, "lower_mark_eV": -3.2, "upper_mark_eV": -0.6}}, "states_at_the_fermi_level_per_eV_per_atom": 0.82, "mean_states_per_eV_per_atom_in_ranges_from_the_fermi_level": {"−1.5 to 0 eV": 0.67, "−0.3 to 0 eV": 0.79, "0 to 0.3 eV": 0.91, "0 to 1.5 eV": 1.18}, "shares_at_the_fermi_level_percent": {"La 5d": 71, "La 4f": 6, "Sn 5p": 6, "Ag 4d": 3, "the rest": 14}, "states_at_the_fermi_level_per_eV_per_atom_of_its_element": {"La 5d": 1.17, "La 4f": 0.1, "Ag 4d": 0.071, "Sn 5s": 0.015, "Sn 5p": 0.29}}, "ground_state": {"method": "r²SCAN", "program": "our DFT code", "energy_above_hull_meV_per_atom": 72, "magnetic_order": "ferromagnetic", "kind_of_order_is_decided_in_this_method": false}, "notes_on_the_results": {"notes": ["Within 1.5 eV of the Fermi level the density of states, per eV and atom and averaged over about 0.1 eV, is highest (2.30) at the upper end of that range. Within 1.5 eV of the Fermi level it is lowest (0.54) at −1.00 eV.", "The remaining notes are on the crystal's structure and ground state.", "The magnetic order is undecided, since the lowest states are too close to rank with confidence. DFT often gives a metal weak moments that the real one lacks, so this one's may not be real."]}, "run_times": {"this_property": ["Our DFT code, r²SCAN single point with density of states (6 atoms, 441 k-points, 2,704-point k-mesh for the density of states, spin-polarised): 36 s on 16 vCPUs (AMD EPYC)."]}}